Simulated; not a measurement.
{"formula": "Cs2RbRh3F12", "space_group": "R-3m", "property": "Bader charges", "method": {"name": "r²SCAN, with Bader's analysis of the density", "program": "our DFT code", "known_error": "In our tests on over 100 crystals, our DFT code's and VASP's mean charges of an element differed by 0.01 e in the median, and by about 0.3 e at most, in perchlorates, where our DFT code's match a calculation with all the electrons."}, "notes": ["Sites are numbered by element in the order of the structure's list, and are given only where an element's atoms differ by 0.05 e or more.", "A Bader charge is not an oxidation state: in a salt it's usually smaller, and in an alloy it also counts how the atoms share the space.", "Our own script averages the atoms' charges, and gives any maximum of the density on a bond between two like atoms of a non-metal or metalloid to those atoms.", "The remaining notes are on the crystal's structure and ground state.", "In our tests on compounds of Rh, Ir, Pd, Pt or Au with oxygen or a halogen, the gap in r²SCAN was typically 30 to 50% narrower than HSE06's, which may itself be too wide."], "structure": {"cell": {"a": 7.401, "c": 19.518}, "sites": [["Cs", "6c", 0, 0, 0.3818], ["Rb", "3a", 0, 0, 0], ["Rh", "9d", 0.5, 0, 0.5], ["F", "18h", 0.1346, 0.8654, 0.1488], ["F", "18h", 0.1428, 0.8572, 0.7341]], "relaxed_in": "r²SCAN", "starting_structure": "a calculated one from the Alexandria database"}, "values": {"mean_charges_e": {"Cs": 0.95, "Rb": 0.91, "Rh": 1.69, "F": -0.66}, "charges_of_unlike_sites_e": {"F1": -0.62, "F2": -0.69}, "mean_basin_volumes_Å3": {"Cs": 37.1, "Rb": 24.5, "Rh": 12.1, "F": 14.5}}, "ground_state": {"method": "r²SCAN", "program": "our DFT code", "energy_above_hull_meV_per_atom": 0, "magnetic_order": "none"}, "run_times": {"this_property": ["Our DFT code, r²SCAN single point with Bader charges (18 atoms, 5×5×5 k-mesh): 18 s on 4 vCPUs (Intel Xeon)."]}}